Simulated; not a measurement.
{"formula": "V3O5", "space_group": "P-1", "property": "effective masses", "method": {"name": "r²SCAN+U without spin–orbit coupling or phonons, as the bare bands' conductivity masses, averaged over each edge's carriers at 300 K", "program": "The DFT code and BoltzTraP2 26.3.1"}, "notes": ["A carrier's mass is the harmonic mean over directions.", "The distance to the next band is the least at one k-point, among the states within 0.1 eV of the edge.", "A density-of-states mass is that of one band with both spins which would hold as many carriers.", "The moments are held in their order, which a real crystal may have lost at 300 K. Another order, even of nearly the same energy, can halve or double a heavy mass.", "These masses can depend strongly on the U, and with the same U two codes differed by a quarter in one of our tests. Real carriers in such a crystal may hop as small polarons, which are left out.", "Coordinates of k are in the reciprocal axes of the conventional cell.", "The remaining notes are on the crystal's structure and ground state.", "In our tests on oxides, the gap in r²SCAN with a U missed measured ones by 0.5 eV on average, and was about as often too wide as too narrow.", "r²SCAN+U can choose the wrong magnetic order, or give one to a crystal that really has none.", "With a U, an order of the d orbitals can distort a crystal far more than it really does."], "caution": "Some of these results are doubtful; see the notes after them.", "values": {"electron_mass_mₑ": 4.6, "electron_masses_by_direction_mₑ": {"at 2° from [110]": 3.4, "at 9° from [1−1−1]": 4.1, "at 6° from [101]": 8.8}, "electron_density_of_states_mass_mₑ": 4.6, "effective_density_of_conduction_states_at_300_K_per_cm3": 2.5e+20, "conduction_bottom_at": "near k = (0, 0.4, −0.4)", "distance_to_the_next_conduction_band_of_its_spin_eV": 0.05, "distance_to_the_conduction_bottom_of_the_other_spin_eV": 0.9, "hole_mass_mₑ": 3.8, "hole_masses_by_direction_mₑ": {"at 17° from [110]": 2.7, "at 9° from the normal to the ab plane": 4.3, "at 13° from [1−10]": 5.5}, "hole_density_of_states_mass_mₑ": 3.6, "effective_density_of_valence_states_at_300_K_per_cm3": 1.7e+20, "valence_top_at": "near k = (−0.32, 0.12, 0.49)", "distance_to_the_next_valence_band_of_its_spin_eV": 0.01, "distance_to_the_valence_top_of_the_other_spin_eV": 2.46}, "structure": {"cell": {"a": 5.086, "b": 5.62, "c": 6.948, "alpha": 108.93, "beta": 90.8, "gamma": 116.69}, "sites": [["V", "1a", 0, 0, 0], ["V", "1b", 0, 0, 0.5], ["V", "2i", 0.3618, 0.733, 0.2758], ["V", "2i", 0.3721, 0.738, 0.7768], ["O", "2i", 0.0502, 0.3957, 0.1647], ["O", "2i", 0.1925, 0.9921, 0.2485], ["O", "2i", 0.2674, 0.8334, 0.5515], ["O", "2i", 0.3471, 0.3728, 0.6613], ["O", "2i", 0.4168, 0.1532, 0.939]], "relaxed_in": "r²SCAN+U (U = 1 eV on V)", "starting_structure": "a calculated one from the Open Quantum Materials Database"}, "ground_state": {"method": "r²SCAN+U", "program": "dft", "energy_above_hull_meV_per_atom": 0, "magnetic_order": "ferromagnetic"}, "notes_on_the_results": {"notes": ["HSE06 puts the conduction bottom at zone-boundary point k = (0, 0.5, −0.5), so the electrons' masses may differ from these.", "The gap of these bands, 0.51 eV, is well under HSE06's, 1.76, but HSE06 can overstate the gaps of such compounds, so either may be the nearer.", "The real crystal may be a metal, without these band edges.", "The remaining notes are on the crystal's structure and ground state.", "The crystal's relaxation began in space group P2_1/c with 32 atoms in the primitive cell, and didn't keep that symmetry."], "on_the_method": {"known_error": "We have no test on magnets or on bands as narrow as its electrons' and holes', whose masses depend strongly on the functional and the U, and whose real carriers often hop as small polarons."}}, "run_times": {"this_property": ["r²SCAN+U single point with band energies, 6 runs (16 atoms, 280 k-points, spin-polarised): from 22 s (bands at 2 k-points) to 51 s (bands at 320 k-points) on 16 vCPUs (AMD EPYC), summing to 3.6 min.", "BoltzTraP2, band interpolation and Boltzmann transport (16 atoms, 8 bands, 634 irreducible k-points): 12 s on 4 vCPUs (AMD EPYC).", "Together these used 59 vCPU-minutes."]}}